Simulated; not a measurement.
{"material": "amorphous Ta₅₀Ti₃₅Pb₁₅ oxide", "nominal_atomic_percent": {"O": 67.74, "Pb": 4.84, "Ta": 16.13, "Ti": 11.29}, "how_its_cells_were_made": "The learned potential PET-MAD-S 1.6 cooled 6 melts of about 99 atoms (starting temperature 3800 to 4400 K) at 85 to 98 K/ps, with its pressure corrected to DFT's, to 45% of their starting temperature, and then to 300 K in a few ps. VASP, in r²SCAN+rVV10 without spin, then relaxed each glass's atoms and volume at 0 K. Springs kept the hot anions from pairing. So fast a quench leaves more disorder than a real glass has, and the composition may really crystallise or unmix.", "cell": "Number 3 of 6. One cell's values scatter about the glass's.", "atoms_in_the_cell": {"O": 67, "Pb": 5, "Ta": 16, "Ti": 11}, "structure": {"method": "A learned potential's quench, last relaxed in r²SCAN+rVV10 by our DFT code.", "cubic_cell_side_angstrom": 10.885, "positions_angstrom": {"O": [[3.3, 6.58, 8.1], [7.18, 10.65, 5.21], [7.81, 2.79, 2.4], [6.36, 7.4, 2.03], [7.0, 4.86, 1.54], [6.82, 1.37, 0.62], [1.28, 6.7, 2.08], [0.0, 1.75, 8.23], [5.22, 10.13, 3.53], [10.17, 3.85, 1.76], [9.88, 6.9, 5.14], [10.34, 0.85, 0.9], [8.93, 2.29, 10.26], [8.44, 0.09, 7.51], [2.08, 0.2, 1.61], [2.77, 4.32, 3.31], [9.04, 7.82, 9.38], [8.11, 10.63, 2.32], [6.13, 9.31, 9.0], [3.76, 7.45, 2.9], [1.33, 9.9, 7.0], [5.51, 4.56, 4.29], [2.14, 5.64, 0.05], [9.22, 1.29, 5.64], [1.25, 5.93, 6.34], [8.09, 4.64, 9.11], [7.38, 2.99, 7.38], [7.76, 5.89, 3.91], [9.62, 4.11, 4.36], [10.78, 9.93, 3.17], [3.29, 9.43, 8.97], [4.3, 5.59, 1.47], [6.11, 9.63, 0.91], [4.48, 7.24, 10.51], [0.83, 1.24, 5.88], [7.21, 6.68, 10.38], [9.82, 5.95, 7.72], [1.37, 0.54, 10.05], [3.57, 6.22, 5.26], [9.59, 6.2, 1.97], [4.87, 4.48, 6.99], [6.12, 8.03, 5.01], [10.45, 5.94, 10.38], [2.92, 1.26, 7.68], [3.43, 10.26, 5.27], [4.64, 2.78, 1.88], [8.15, 10.33, 10.25], [8.08, 8.06, 7.08], [4.29, 0.32, 10.53], [8.41, 8.65, 3.9], [0.06, 3.54, 6.31], [5.28, 0.15, 6.81], [4.41, 8.72, 6.87], [2.16, 4.05, 8.31], [2.73, 3.48, 5.83], [6.49, 1.26, 8.81], [7.55, 5.6, 6.43], [10.03, 9.76, 5.59], [6.22, 2.31, 5.4], [0.85, 3.34, 10.74], [9.62, 1.32, 3.28], [1.08, 2.05, 3.49], [1.74, 8.45, 10.84], [5.98, 3.62, 10.35], [6.07, 6.71, 8.17], [10.3, 9.84, 8.55], [3.63, 9.11, 1.24]], "Pb": [[3.29, 3.74, 10.4], [3.59, 2.15, 3.87], [0.59, 7.41, 8.86], [8.49, 8.3, 1.13], [0.83, 8.2, 4.55]], "Ta": [[8.63, 4.73, 2.68], [7.86, 7.27, 5.26], [1.73, 2.67, 7.14], [10.52, 2.43, 4.72], [10.45, 0.08, 7.0], [4.66, 7.81, 8.6], [6.89, 1.15, 6.78], [2.65, 10.22, 10.78], [7.99, 6.41, 8.47], [0.32, 5.29, 0.96], [8.81, 10.47, 4.18], [6.15, 10.75, 10.27], [4.09, 5.52, 3.54], [10.83, 1.87, 10.16], [2.87, 7.19, 1.09], [3.14, 10.32, 7.14]], "Ti": [[5.16, 8.87, 2.29], [8.46, 9.43, 8.69], [6.28, 4.13, 6.03], [5.97, 6.25, 0.69], [0.55, 0.55, 2.44], [8.52, 1.29, 1.5], [7.4, 2.99, 9.31], [10.45, 5.42, 6.14], [5.32, 9.69, 5.33], [6.21, 3.07, 1.26], [3.1, 5.32, 6.75]]}}, "density": {"method": "The volume that VASP's r²SCAN+rVV10 gave after the learned potential's quench.", "known_error": "It was 4% from the measured density (root mean square) in 45 oxide glasses and dense films.", "g_per_cm3": 7.12}, "thermal_conductivity": {"method": "Calculated by the harmonic theory of Allen and Feldman, in r²SCAN+rVV10 without spin, by our plane-wave PAW DFT code. That relaxed the cell's atoms again at its volume, to 0.003 eV/Å, and found its force constants by perturbation theory, at 500 eV and Γ. They were interpolated to 4×4×4 wavevectors, with the long-ranged forces of the Born charges. A mode's diffusivity sums its couplings to the others by the heat flux, and we gave that sum's delta function a Gaussian's standard deviation of 1.1 meV, which is four spacings of the lower half of the modes. The modes have Bose–Einstein statistics, and the structure is frozen at every temperature. Anharmonicity, the long free paths of sound waves, any electrons' heat and a film's interfaces are left out.", "known_error": "It usually reads low, and it failed its check on films. For about 55 bulk oxide glasses at room temperature, it gave a median 0.8 of the measured value, and 0.65 to 1.1 for eight in ten. About a quarter of those were measured as diffusivities, which we multiplied by our own heat capacities. For 19 oxide and nitride films the median was 0.8 too, but that range was 0.5 to 1.6, and it predicted the changes between one laboratory's films no better than assuming none. In–Zn and In–Ga–Zn oxides read 0.45 to 0.75, and no oxide of Hf or Zr could be checked. Other temperatures are nearly unchecked, and the cold values can be much lower still, as Si₃N₄'s was at 100 K.", "at_300_k_w_per_m_k": 0.759, "along_x_y_and_z_at_300_k_w_per_m_k": [0.769, 0.75, 0.757], "by_temperature_w_per_m_k": {"100 K": 0.355, "150 K": 0.505, "200 K": 0.617, "250 K": 0.699, "300 K": 0.759, "400 K": 0.835, "500 K": 0.879, "600 K": 0.905}}, "dielectric_response": {"method": "Perturbation theory in r²SCAN+rVV10 by our DFT code, on a shifted 2×2×2 mesh, with the ions' part from the harmonic modes at Γ. One soft mode can dominate that part in a cell.", "known_error": "These weren't themselves checked against measurements. In 356 oxide cells both constants were a median 2% above those of a method in VASP, whose static constant erred by about 25% against measured oxides. That one was 1.6 to 1.8 times too high for five of nine films with much La or Zr, and only 0.4 to 0.6 of the four highest measured constants, those of Nb₂O₅, SrTa₂O₆, LaLuO₃ and a bismuth borate.", "electronic_dielectric_constant": 4.93, "static_dielectric_constant": 25.9, "mean_born_charges_e": {"O": -2.58, "Pb": 3.4, "Ta": 6.33, "Ti": 4.95}}, "run_times": ["r²SCAN+rVV10 relaxation, perturbation theory with a field and Allen–Feldman sums in our DFT code (99 atoms): 628 s on 16 vCPUs (AMD EPYC)."]}